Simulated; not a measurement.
{"formula": "Ca6TeSe5", "space_group": "C2/m", "property": "Seebeck coefficient against doping and temperature", "of": {"carriers": "electrons"}, "method": {"name": "Boltzmann equation at a constant relaxation time, on HSE06's bands with spin–orbit coupling, as our own script fitted them to its levels and r²SCAN's", "program": "The DFT code and BoltzTraP2 26.3.1", "known_error": "In our only tests with gaps over 1 eV in r²SCAN, on three oxides and TiCoSb, whose gaps reach 2.2 eV, it fell short of all 14 measured coefficients, typically by a third."}, "notes": ["BoltzTraP2 interpolated the bands from 400 k-points that symmetry leaves distinct, and misses further points near the edges by about 2 meV.", "Each mass is that of one parabolic band with as many electrons and the same conductivity or Seebeck coefficient.", "The values without an axis are for grains of all orientations side by side. In so low a symmetry the axes are the conductivity's principal ones, which are found anew at each doping and temperature.", "While one sign of carrier conducts, the coefficient depends on how the relaxation time changes with energy, and not on its length. The second set of values has scattering in proportion to the density of states, which in doped crystals missed measurements by more, nearly always falling short, and sometimes had the wrong sign.", "The highest power factor is sought among the dopings of 10¹⁷ to 10²¹ per cm³ that give the coefficient the carriers' own sign, and leave the Fermi level within 0.5 eV of the gap.", "Doping only moves the Fermi level in the static crystal's bands, which is crude at 10²¹ per cm³. Phonon drag and polarons are left out, and whether the crystal can be so doped or so heated isn't calculated.", "The remaining notes are on the crystal's structure and ground state.", "The gap in r²SCAN+rVV10 is typically 20 to 30% too narrow, by our tests.", "With spin–orbit coupling a gap in r²SCAN+rVV10 is usually too narrow, so it needn't be nearer the real one than the gap without."], "structure": {"cell": {"a": 7.333, "b": 12.696, "c": 7.328, "beta": 109.5}, "sites": [["Ca", "4i", 0.2591, 0, 0.7443], ["Ca", "8j", 0.2427, 0.3277, 0.7452], ["Te", "2a", 0, 0, 0], ["Se", "2d", 0, 0.5, 0.5], ["Se", "4g", 0, 0.3334, 0], ["Se", "4h", 0, 0.1649, 0.5]], "relaxed_in": "r²SCAN+rVV10", "starting_structure": "a calculated one from the Alexandria database"}, "values": {"net_doping_per_cm3": [1e+18, 1e+19, 1e+20, 1e+21], "seebeck_coefficient_microvolt_per_K": {"300 K": [-486, -290, -118, -27], "600 K": [-576, -379, -190, -53], "900 K": [-628, -430, -237, -78]}, "seebeck_coefficient_with_scattering_by_density_of_states_microvolt_per_K": {"300 K": [-435, -242, -84, -14], "600 K": [-527, -331, -149, -31], "900 K": [-580, -383, -193, -48]}, "seebeck_coefficient_by_axis_microvolt_per_K": {"best conducting": {"300 K": [-484, -289, -117, -28], "600 K": [-576, -379, -191, -58], "900 K": [-629, -431, -239, -83]}, "second": {"300 K": [-486, -291, -118, -27], "600 K": [-578, -380, -192, -49], "900 K": [-630, -432, -239, -72]}, "third": {"300 K": [-487, -291, -118, -27], "600 K": [-575, -377, -188, -52], "900 K": [-624, -426, -233, -78]}}, "conductivity_over_relaxation_time_1e18_per_ohm_m_s": {"300 K": [0.075, 0.75, 7.3, 65], "600 K": [0.073, 0.73, 7.1, 64], "900 K": [0.07, 0.7, 6.9, 62]}, "conductivity_over_relaxation_time_by_axis_1e18_per_ohm_m_s": {"best conducting": {"300 K": [0.077, 0.77, 7.4, 69], "600 K": [0.074, 0.74, 7.3, 68], "900 K": [0.072, 0.72, 7.1, 67]}, "second": {"300 K": [0.074, 0.74, 7.3, 67], "600 K": [0.073, 0.73, 7.2, 65], "900 K": [0.071, 0.71, 7.0, 62]}, "third": {"300 K": [0.073, 0.73, 7.2, 57], "600 K": [0.071, 0.71, 7.0, 57], "900 K": [0.068, 0.68, 6.7, 57]}}, "fermi_level_above_the_conduction_band_bottom_eV": {"300 K": [-0.08, -0.02, 0.08, 0.36], "600 K": [-0.22, -0.09, 0.05, 0.36], "900 K": [-0.37, -0.19, 0.0, 0.35]}, "conductivity_mass_in_electron_masses": {"300 K": [0.38, 0.38, 0.38, 0.44], "600 K": [0.39, 0.39, 0.39, 0.44], "900 K": [0.4, 0.4, 0.41, 0.45]}, "seebeck_mass_in_electron_masses": {"300 K": [0.94, 0.94, 0.95, 0.91], "600 K": [0.95, 0.95, 0.95, 0.89], "900 K": [0.94, 0.94, 0.94, 0.9]}, "highest_power_factor_over_relaxation_time_1e10_W_per_m_K2_s": {"300 K": 10, "600 K": 28, "900 K": 48}, "doping_at_that_power_factor_per_cm3": {"300 K": 8e+19, "600 K": 2e+20, "900 K": 3e+20}, "seebeck_coefficient_at_that_power_factor_microvolt_per_K": {"300 K": -130, "600 K": -138, "900 K": -147}, "gap_of_these_bands_eV": 2.58}, "ground_state": {"method": "r²SCAN+rVV10", "program": "dft", "energy_above_hull_meV_per_atom": 16, "magnetic_order": "none"}, "notes_on_the_results": {"notes": ["The bands are r²SCAN's, corrected by a fit to HSE06's own levels at 38 k-points. Near the edges the fit misses a point that is left out of it by about 8 meV, on average.", "The bands have a gap of 2.58 eV, against a gap of 2.15 eV in r²SCAN with spin–orbit coupling.", "Within 0.3 eV of their bottom, the conduction bands have minima at the zone-boundary point k = (0.5, 0.5, −0.5) (2 valleys) and at the zone-boundary point k = (0, 1, 0) (one valley). Here k is in the reciprocal axes of the conventional cell. Valleys with a barrier of under 15 meV between them count as one."]}, "run_times": {"this_property": ["r²SCAN single point, 2 runs (12 atoms): 16 s (36 k-points) and 24 s (5×5×5 k-mesh) on 4 vCPUs (AMD EPYC).", "r²SCAN single point with band energies (12 atoms, 36 k-points, bands at 84 k-points): 14 s on 16 vCPUs (AMD EPYC).", "r²SCAN single point with band energies (12 atoms, 36 k-points, bands at 33 k-points): 23 s on 4 vCPUs (AMD EPYC).", "r²SCAN+SOC single point with band energies, 9 runs (12 atoms, 36 k-points): from 15 s (bands at 7 k-points) to 54 s (bands at 67 k-points) on 16 vCPUs (AMD EPYC), summing to 5.7 min.", "Gaussian-process model of a hybrid's correction to the bands, 3 runs: 1 to 2 s each on 4 vCPUs (AMD EPYC), summing to 4 s.", "HSE06+SOC single point with band energies, 3 runs (12 atoms, 18 k-points, light settings): from 38 s (bands at 9 k-points) to 69 s (bands at 12 k-points) on 32 vCPUs (AMD EPYC), summing to 2.9 min.", "BoltzTraP2, band interpolation and Boltzmann transport (12 atoms, 7 bands, 400 irreducible k-points): 4 s on 4 vCPUs (AMD EPYC).", "BoltzTraP2, band interpolation and search for valleys (12 atoms, 7 bands, 400 irreducible k-points): 3 s on 4 vCPUs (AMD EPYC).", "Together these used 3.2 vCPU-hours."]}}